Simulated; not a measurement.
{"formula": "CaEuAuN", "space_group": "Cmcm", "property": "band gap", "method": {"name": "HSE06, without phonons or spin–orbit coupling", "program": "dft", "known_error": "In our tests HSE06 left no gap in two magnets that are measured to have one of about 1 eV or more."}, "notes": ["The calculation keeps the crystal's symmetry, so it could miss a gap that needs orbitals or charges to order, or atoms to pair.", "The remaining notes are on the crystal's structure and ground state.", "r²SCAN can make the volume of a compound of divalent Eu 5% too small. It also binds trivalent Eu too weakly, by about 0.6 eV for each Eu atom beyond its usual error, in our test against measurement.", "r²SCAN can choose the wrong magnetic order in a metal."], "caution": "The crystal's structure or ground state is in some doubt; see the notes after the results.", "values": {"band_gap_eV": 0.0}, "structure": {"cell": {"a": 3.558, "b": 18.447, "c": 4.961}, "sites": [["Ca", "4c", 0, 0.2153, 0.25], ["Eu", "4c", 0, 0.3971, 0.25], ["Au", "4c", 0, 0.0438, 0.25], ["N", "4c", 0, 0.8056, 0.25]], "relaxed_in": "r²SCAN", "starting_structure": "a calculated one, made by putting other elements into a structure from the Materials Project or the Crystallography Open Database and relaxing it with the learned potential PET-OMat"}, "ground_state": {"method": "r²SCAN", "program": "dft", "energy_above_hull_meV_per_atom": 0, "band_gap_eV": 0.0, "band_gap_with_spin_orbit_eV": 0.0, "magnetic_order": "ferromagnetic", "kind_of_order_is_decided_in_this_method": false}, "notes_on_the_results": {"notes": ["It isn't counted as a half-metal in HSE06: the minority spin has a gap of 0.18 eV, but the Fermi level lies at or beyond its upper edge.", "The remaining notes are on the crystal's structure and ground state.", "The magnetic order is undecided, since the lowest states are too close to rank with confidence.", "r²SCAN puts europium's filled 4f states too high, which often closes a gap, and then makes its magnetic order unreliable. In that functional the crystal's electrons nearly fill whole bands, so the real one may well be a semiconductor.", "Spin–orbit coupling takes the ground state's density of states at the Fermi level from 0.59 to 1.01 per eV per atom. So large a change may come from a sharp peak, and is then unreliable."]}, "run_times": {"this_property": ["HSE06 single point with band energies, 2 runs (8 atoms, 144 k-points, bands at 11 k-points, spin-polarised): 1.8 min each on 16 vCPUs (Intel Xeon).", "PBEsol+U single point, 2 runs (8 atoms, 36 k-points, spin-polarised): 9 s each on 4 vCPUs (Intel Xeon).", "PBEsol+U search for the lowest filling of the orbitals (8 atoms, 36 k-points, spin-polarised, light settings): 20 s on 4 vCPUs (Intel Xeon).", "Together these used 59 vCPU-minutes."]}}